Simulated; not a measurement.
{"formula": "Y2Se3", "space_group": "Fddd", "property": "Raman spectrum", "method": {"name": "harmonic modes at Γ, from force constants by displacements in r²SCAN+rVV10, and Born charges and Raman tensors by perturbation theory in r²SCAN, with Placzek's formula for a powder's areas at 532 nm and 300 K, off resonance", "program": "The DFT code, with our own scripts for the modes, their symmetries and their areas", "known_error": "In our tests on 40 insulators, half of 110 measured Raman lines were met within 1.4%, and nine in ten within 7%; the line of largest area was the one that is measured strongest in 8 of 10 crystals (whose spectra we took from memory), and no efficiency was set against a measured one."}, "notes": ["Strongest means of largest area. Widths aren't calculated, and a narrow line may stand taller.", "Only a few kinds of bond are examined in naming a mode's motion, so it may also stretch others.", "The remaining notes are on the crystal's structure and ground state.", "The gap in r²SCAN+rVV10 is typically 20 to 30% too narrow, by our tests."], "caution": "Some of these results are doubtful; see the notes after them.", "structure": {"origin_choice": 2, "cell": {"a": 8.176, "b": 11.46, "c": 24.404}, "sites": [["Y", "16g", 0.125, 0.125, 0.0409], ["Y", "16g", 0.125, 0.125, 0.3779], ["Se", "16e", 0.368, 0.125, 0.125], ["Se", "32h", 0.1178, 0.3729, 0.2063]], "relaxed_in": "r²SCAN+rVV10", "starting_structure": "a calculated one from the Materials Project"}, "values": {"lines_allowed_by_symmetry": 30, "strongest_line_cm-1": 159, "strongest_line_percent_of_area": 27, "strongest_line_efficiency_1e-9_per_cm_per_sr": 420, "total_efficiency_1e-9_per_cm_per_sr": 1500, "lines": [{"frequency_cm-1": 44, "symmetry": "B2g", "area_percent_of_strongest": null, "kinetic_energy_and_motion": "Y 52%, Se 48%"}, {"frequency_cm-1": 65, "symmetry": "B3g", "area_percent_of_strongest": "<1", "kinetic_energy_and_motion": "Se 51%, Y 49%"}, {"frequency_cm-1": 75, "symmetry": "B3g", "area_percent_of_strongest": "<1", "kinetic_energy_and_motion": "Se 50%, Y 50%"}, {"frequency_cm-1": 81, "symmetry": "B1g", "area_percent_of_strongest": "<1", "kinetic_energy_and_motion": "Se 58%, Y 42%"}, {"frequency_cm-1": 94, "symmetry": "B2g", "area_percent_of_strongest": "<1", "kinetic_energy_and_motion": "Y 52%, Se 48%"}, {"frequency_cm-1": 96, "symmetry": "Ag", "area_percent_of_strongest": 19, "kinetic_energy_and_motion": "Y 54%, Se 46%"}, {"frequency_cm-1": 98, "symmetry": "B1g", "area_percent_of_strongest": "<1", "kinetic_energy_and_motion": "Se 65%, Y 35%"}, {"frequency_cm-1": 101, "symmetry": "B2g", "area_percent_of_strongest": 2, "kinetic_energy_and_motion": "Se 55%, Y 45%"}, {"frequency_cm-1": 104, "symmetry": "B3g", "area_percent_of_strongest": 1, "kinetic_energy_and_motion": "Se 75%, Y 25%"}, {"frequency_cm-1": 117, "symmetry": "Ag", "area_percent_of_strongest": 18, "kinetic_energy_and_motion": "Se 76%, Y 24%"}, {"frequency_cm-1": 119, "symmetry": "B2g", "area_percent_of_strongest": 14, "kinetic_energy_and_motion": "Se 75%, Y 25%"}, {"frequency_cm-1": 133, "symmetry": "B3g", "area_percent_of_strongest": "<1", "kinetic_energy_and_motion": "Y 50%, Se 50%"}, {"frequency_cm-1": 136, "symmetry": "B1g", "area_percent_of_strongest": 3, "kinetic_energy_and_motion": "Se 95%"}, {"frequency_cm-1": 140, "symmetry": "B3g", "area_percent_of_strongest": 12, "kinetic_energy_and_motion": "Se 55%, Y 45%; stretches Y–Se"}, {"frequency_cm-1": 142, "symmetry": "B2g", "area_percent_of_strongest": "<1", "kinetic_energy_and_motion": "Se 77%, Y 23%"}, {"frequency_cm-1": 143, "symmetry": "Ag", "area_percent_of_strongest": 82, "kinetic_energy_and_motion": "Se 86%"}, {"frequency_cm-1": 149, "symmetry": "B1g", "area_percent_of_strongest": "<1", "kinetic_energy_and_motion": "Se 81%, Y 19%"}, {"frequency_cm-1": 159, "symmetry": "Ag", "area_percent_of_strongest": 100, "kinetic_energy_and_motion": "Se 64%, Y 36%; stretches Y–Se"}, {"frequency_cm-1": 160, "symmetry": "B2g", "area_percent_of_strongest": "<1", "kinetic_energy_and_motion": "Y 57%, Se 43%; stretches Y–Se"}, {"frequency_cm-1": 163, "symmetry": "B1g", "area_percent_of_strongest": "<1", "kinetic_energy_and_motion": "Se 68%, Y 32%; stretches Y–Se"}, {"frequency_cm-1": 169, "symmetry": "B3g", "area_percent_of_strongest": 7, "kinetic_energy_and_motion": "Se 72%, Y 28%; stretches Y–Se"}, {"frequency_cm-1": 178, "symmetry": "B2g", "area_percent_of_strongest": "<1", "kinetic_energy_and_motion": "Se 72%, Y 28%; stretches Y–Se"}, {"frequency_cm-1": 179, "symmetry": "Ag", "area_percent_of_strongest": 44, "kinetic_energy_and_motion": "Se 55%, Y 45%"}, {"frequency_cm-1": 180, "symmetry": "B2g", "area_percent_of_strongest": "<1", "kinetic_energy_and_motion": "Se 69%, Y 31%; stretches Y–Se"}, {"frequency_cm-1": 189, "symmetry": "B3g", "area_percent_of_strongest": 8, "kinetic_energy_and_motion": "Y 70%, Se 30%; stretches Y–Se"}, {"frequency_cm-1": 190, "symmetry": "B1g", "area_percent_of_strongest": 17, "kinetic_energy_and_motion": "Se 93%; stretches Y–Se"}, {"frequency_cm-1": 195, "symmetry": "Ag", "area_percent_of_strongest": 26, "kinetic_energy_and_motion": "Se 72%, Y 28%; stretches Y–Se"}, {"frequency_cm-1": 207, "symmetry": "B3g", "area_percent_of_strongest": "<1", "kinetic_energy_and_motion": "Y 82%, Se 18%; stretches Y–Se"}, {"frequency_cm-1": 224, "symmetry": "B2g", "area_percent_of_strongest": 11, "kinetic_energy_and_motion": "Y 87%; stretches Y–Se"}, {"frequency_cm-1": 232, "symmetry": "B1g", "area_percent_of_strongest": "<1", "kinetic_energy_and_motion": "Y 59%, Se 41%; stretches Y–Se"}], "optical_modes_by_where_symmetry_allows_them": {"Raman": "6Ag + 7B1g + 9B2g + 8B3g", "infrared": "6B1u + 8B2u + 7B3u", "neither Raman nor infrared": "6Au"}, "mean_electronic_permittivity": 6.32}, "ground_state": {"method": "r²SCAN+rVV10", "program": "dft", "energy_above_hull_meV_per_atom": 0, "magnetic_order": "none"}, "notes_on_the_results": {"notes": ["Its lines under 50 cm⁻¹ aren't counted among the strongest, in the shares or in the efficiencies. They lie close to the laser's own line, and their areas go nearly as the inverse square of an unsure frequency. As calculated, and in percent of the strongest line above 50 cm⁻¹, the area is 7 at 44 cm⁻¹.", "The line at 143 cm⁻¹ is 82% as strong as the strongest, so a small error could make them change places.", "In the vibration at 159 cm⁻¹, with the largest move of an atom taken as 0.1 Å, the first-order changes of length include −0.05 to +0.17 Å for Y–Se (2.84 to 2.87 Å long, and changing most at 2.86).", "For the three strongest lines above 50 cm⁻¹, the sites with at least 15% of the kinetic energy are: Se2 (63%) and Y2 (36%) in the Ag line at 159 cm⁻¹; Se2 (78%) in the Ag line at 143 cm⁻¹; Y1 (44%), Se1 (34%) and Se2 (21%) in the Ag line at 179 cm⁻¹. An element's sites are numbered in the structure's order.", "With a least direct gap of only 1.68 eV in r²SCAN+rVV10, the Raman strengths are rough, and in our test a gap of 1.2 eV gave ZnO the wrong strongest line. They grow fast as a gap narrows, so any error in the gap shows in them, and a laser of 2.33 eV that is near the real gap, or above it, gives other strengths, by resonance.", "A separate calculation of its harmonic spectrum, by frozen waves, found no imaginary mode at its own wavevectors."]}, "run_times": {"this_property": ["r²SCAN+rVV10 finite-difference Γ-point phonons with their ground state (20 atoms, 32 k-points): 3.2 min on 16 vCPUs (AMD EPYC).", "r²SCAN DFPT permittivity and Born charges with their ground state (20 atoms, 32 k-points, further k-points of its own for the field's response): 87 s on 16 vCPUs (AMD EPYC).", "r²SCAN DFPT Raman tensors and χ⁽²⁾ with their ground state (20 atoms, 4×4×4 k-mesh, 6×6×6 k-mesh for the density and further k-points of its own for the field's response): 3.5 min on 16 vCPUs (AMD EPYC).", "Together these used 2.2 vCPU-hours."]}}